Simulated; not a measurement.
{"formula": "K2Ni3PdF12", "space_group": "R-3m", "property": "magnetic ordering temperature, exchange couplings and magnons", "method": {"name": "r²SCAN+U (U = 2.4 eV on Ni) fit to collinear orders' energies, with a classical Monte Carlo", "program": "The DFT code and UppASD 6.0.2", "known_error": "On oxides and fluorides with a U it was mostly too low, and came within a quarter of the measured ordering temperature for 7 of 9 in our first test but only 1 of 11 in a second, where it gave 0.1 to 2 times the measured one, and it was far too high for a ferromagnetic iodide."}, "notes": ["These values belong to the calculated collinear order, which may well not be the real one, and another order would have others.", "The couplings are from the energies of collinear orders, with the relaxed crystal held. 14 runs were made, in cells of up to 36 atoms. The k-meshes have 32 to 64 points.", "The model leaves out anisotropy, which can hold a collinear order against a small gain.", "The Curie–Weiss temperature is much rougher than an ordering temperature, and can have the wrong sign where couplings compete.", "A coupling's neighbours are the number of such pairs that an atom of its first site has, on average.", "With the same couplings, quantum spins S would have mean-field and Curie–Weiss temperatures (S + 1)/S times as large as these classical ones.", "With a U the couplings and magnons may still be too strong. Classical spins order too low, which can hide that in the temperature.", "The remaining notes are on the crystal's structure and ground state.", "In our tests on five chlorides and bromides, the gap in r²SCAN with a U was up to 1.5 eV too narrow. We have tested no fluoride, whose gap may be several eV too narrow.", "r²SCAN+U can choose the wrong magnetic order, or give one to a crystal that really has none."], "caution": "Some of these results are doubtful; see the notes after them.", "values": {"curie_temperature_K": null, "mean_field_temperature_K": null, "curie_weiss_temperature_K": -32, "model_keeps_the_order": false, "magnon_bandwidth_meV": null, "mean_spins_with_what_they_induce_μB": {"Ni": 2.0}, "chief_couplings": [{"pair": "Ni–Ni", "distance_Å": 3.58, "neighbours": 4, "spins": "67% opposed", "J_meV": -2.11}, {"pair": "Ni–Ni", "distance_Å": 6.2, "neighbours": 4, "spins": "67% opposed", "J_meV": -0.12}, {"pair": "Ni–Ni", "distance_Å": 6.41, "neighbours": 4, "spins": "67% opposed", "J_meV": 0.02}, {"pair": "Ni–Ni", "distance_Å": 7.16, "neighbours": 4, "spins": "parallel", "J_meV": 0.07}, {"pair": "Ni–Ni", "distance_Å": 7.34, "neighbours": 2, "spins": "parallel", "J_meV": 0.08}, {"pair": "Ni–Ni", "distance_Å": 7.34, "neighbours": 4, "spins": "parallel", "J_meV": 0.01}]}, "structure": {"cell": {"a": 7.158, "c": 18.211}, "sites": [["K", "6c", 0, 0, 0.4032], ["Ni", "9d", 0.5, 0, 0.5], ["Pd", "3a", 0, 0, 0], ["F", "18h", 0.1305, 0.8695, 0.9429], ["F", "18h", 0.1357, 0.8643, 0.1923]], "relaxed_in": "r²SCAN+U (U = 2.4 eV on Ni)", "starting_structure": "a calculated one from the Alexandria database"}, "ground_state": {"method": "r²SCAN+U", "program": "dft", "energy_above_hull_meV_per_atom": 75, "magnetic_order": "ferrimagnetic", "kind_of_order_is_decided_in_this_method": false}, "notes_on_the_results": {"notes": ["They are fitted to E = −Σ J e·e over pairs of unit vectors, so a positive J favours parallel spins. There are 7 couplings, out to 7.3 Å, which take in those of longer bonds. Of the couplings, 1 is too small to tell from none, and taken as none. The fit misses the energies by 0.00 meV per spin, where those energies span 6.1 meV per spin.", "All of one atom's couplings add up to: Ni +3.41 meV. In such a sum each counts as positive where it favours this order. In the model, parallel spins lie 5.9 meV per spin above this order, with the structure held.", "Cooled in UppASD, the model ends in a spiral or canted state, 0.74 meV per spin below this order. That gain is 30.1% of the cooled state's energy. In that state the Ni–Ni pairs at 3.58 Å that are parallel in this order have a mean cosine of −0.50, and the Ni–Ni pairs at 3.58 Å that are opposed in this order have a mean cosine of −0.50.", "In a classical Monte Carlo (UppASD) the cooled state orders at 5.4 K, against 19 K in mean field. Since that state isn't the collinear order that was calculated, neither of its temperatures is given as a value. In a ferrimagnet the Curie–Weiss temperature describes only the susceptibility far above the transition, and says little about the transition itself.", "The remaining notes are on the crystal's structure and ground state.", "The magnetic order is undecided, since the lowest states are too close to rank with confidence."]}, "run_times": {"this_property": ["r²SCAN+U single point, 13 runs (spin-polarised): from 11 s (36 atoms, 32 k-points) to 1.8 min (36 atoms, 36 k-points) on 16 vCPUs, summing to 7.4 min.", "r²SCAN+U single point (18 atoms, 4×4×4 k-mesh, spin-polarised): 19 s on 4 vCPUs (Intel Xeon).", "UppASD, classical Heisenberg Monte Carlo temperature scan with the model's ground state (3 spins and 33 couplings per cell, supercells of some thousands of spins): 29 s on 16 vCPUs (AMD EPYC).", "Together these used 2.1 vCPU-hours."]}}